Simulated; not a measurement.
{"material": "amorphous SiO₂/largely crystalline HfO₂ with an oxide layer of 75% Mg and 25% Li", "family": "dipole layers between amorphous silica and largely crystalline hafnia", "design": {"dopant": "Mg", "codopant": "Li", "share": 25}, "added_cations_1e14_per_cm2": {"Li": 1.81, "Mg": 5.44}, "method": "Learned potentials made this structure. NEP89 quenched the two films, and PET-MAD relaxed them, and then, with every mass set to 25 u, melted the middle of the stack at 5000 K, held it at 3200 K for 4.5 ps, cooled it to 1400 K in 9 ps and then to 100 K, and relaxed it. r²SCAN at 500 eV (PAW, Γ point, dipole correction) then relaxed it for up to 12 steps, towards 0.12 eV/Å. Atoms tagged 0 stayed where the potentials put them, and those tagged 2 moved as one body. The undoped stacks' and crystalline oxides' values were calculated beforehand in the DFT code, with the same PAW files. A threshold shift is the vacuum step of a blank, which is the same stack with a layer of HfO₂, less this stack's.", "check_against_measurements": "This method missed its check: for six elements, differences between mean shifts were 0.32 V off, where 0.25 was allowed and predicting no change gives 0.44. That supports a large change's direction, and not its size. The other quantities are unchecked. No measured shift was compared for Li.", "limits": "There is no silicon channel, gate metal or fixed charge, and the layer was put at the interface by hand. The potentials have no explicit long-range electrostatics. PET-MAD's energies favour large dipoles more than r²SCAN's do, so it probably exaggerates differences between layers. The slab's free faces can set its gap. The melt's height is fixed by an assumed volume for each oxide, which the added thickness mostly repeats.", "note": "This is one small glass. Its step scatters from glass to glass by 0.6 to 1.2 V, depending on the layer, so only the mean of many is a prediction. A state's shares are as the DFT code divides it among the atoms, and another division would give other shares.", "zero_of_the_shifts": "The blank only adds HfO₂ to HfO₂, which should shift nothing, yet its vacuum step lies 0.26 ± 0.05 V from that of the stack with no layer, for an unknown cause. So the zero of these shifts is unsure by about that much, and those from the blank were mostly more negative than the measured ones.", "threshold_shift_of_all_cells_V": {"mean": -0.521, "standard_error": 0.086, "cells": 126, "mean_from_the_stack_with_no_layer": -0.262}, "r2SCAN": {"vacuum_step_hafnia_less_silica_eV": -1.749, "slab_gap_eV": 3.71, "highest_filled_state_shares": {"O": 0.94, "Si": 0.03, "Hf": 0.01, "Mg": 0.01, "Li": 0.01}, "lowest_empty_state_shares": {"O": 0.39, "Si": 0.0, "Hf": 0.61, "Mg": 0.0, "Li": 0.0}, "threshold_shift_V": 0.156, "largest_force_left_eV_per_angstrom": 0.106, "dopants": {"Li": {"effective_coordination_number": 2.73, "oxygen_bond_angstrom": 1.917, "share_of_its_oxygens_on_Si": 0.5, "share_of_its_oxygens_on_Hf": 0.83}, "Mg": {"effective_coordination_number": 4.18, "oxygen_bond_angstrom": 2.048, "share_of_its_oxygens_on_Si": 0.68, "share_of_its_oxygens_on_Hf": 0.53}}, "Si_O_Si_bridges": 39, "oxygens_on_one_Si": 19, "O_O_bonds": 0}, "structure_from_the_learned_potentials": {"cell_angstrom": [10.5, 10.5, 28.0], "elements": "O O O Si O O Si O O Si Si Si O O Si Si O Si O Si O Si Si Si O O Si O Si O O O Si Si O O Si O O Si O O Si O O O O O O O O O O Si O Si Si O O Si O O O O O O O O Si O O O O O O O Hf Hf Hf Hf Hf Hf O Hf O Hf O O O O Hf O Hf O O O Hf O O Hf O O O O O O Hf Hf O O O O Hf Hf O O O O O O O O O O Hf O O O O O Hf Hf Hf Hf O Hf O Hf O O O O O Hf O Mg Mg O Li O O Mg Mg O Mg O Li Mg O", "tags": "100100001000001110111101111100100010100001000010111100110001100001110101211222212111111212221122221122111111212121212111212221212211222212121221111111111111111", "positions_angstrom": [[1.661, 10.262, 13.081], [1.394, 6.51, 7.513], [8.62, 4.161, 5.256], [9.032, 8.383, 11.788], [8.257, 10.079, 8.796], [5.277, 7.773, 5.728], [3.845, 8.242, 6.296], [9.301, 0.424, 6.694], [5.569, 8.866, 9.701], [4.896, 7.31, 9.006], [1.675, 0.043, 8.881], [8.517, 4.153, 8.384], [9.757, 8.275, 7.427], [2.667, 0.768, 7.844], [7.072, 9.531, 9.853], [7.124, 2.034, 10.864], [6.038, 2.514, 11.945], [6.628, 7.547, 6.582], [4.405, 6.316, 10.084], [0.807, 10.326, 11.691], [4.263, 1.912, 10.164], [1.291, 0.746, 14.319], [4.367, 3.67, 6.298], [6.971, 9.232, 15.874], [10.396, 0.303, 15.039], [0.026, 6.849, 9.573], [9.729, 5.816, 10.57], [8.385, 9.309, 12.939], [2.022, 5.938, 6.131], [6.277, 7.185, 8.148], [6.97, 0.363, 10.853], [3.202, 4.806, 6.164], [3.911, 0.792, 6.834], [8.727, 9.536, 7.345], [6.626, 2.587, 9.414], [3.847, 7.892, 7.9], [2.691, 1.24, 16.889], [3.892, 2.138, 5.876], [4.679, 3.568, 7.888], [0.535, 7.675, 8.234], [0.061, 2.708, 6.425], [10.342, 4.546, 11.372], [7.195, 4.681, 5.926], [7.486, 8.92, 6.514], [1.434, 8.998, 8.478], [0.747, 5.16, 5.414], [1.456, 0.172, 17.336], [3.81, 9.864, 6.053], [7.903, 8.39, 10.612], [7.772, 5.269, 13.954], [6.587, 10.34, 14.742], [4.34, 1.162, 16.892], [7.202, 4.192, 7.464], [10.064, 4.243, 6.075], [9.202, 6.738, 11.851], [4.287, 3.821, 13.765], [5.148, 2.332, 8.816], [7.341, 6.294, 5.865], [0.371, 0.977, 8.68], [4.558, 1.814, 11.81], [1.904, 0.088, 10.482], [2.702, 7.331, 5.541], [9.688, 4.899, 7.527], [8.979, 2.593, 8.5], [5.714, 4.137, 5.448], [0.028, 8.921, 11.403], [3.614, 2.89, 12.584], [8.484, 5.099, 9.707], [9.943, 1.676, 7.549], [7.478, 7.743, 15.35], [5.21, 1.019, 7.83], [8.455, 2.747, 11.308], [10.038, 0.749, 22.744], [0.614, 5.237, 16.52], [3.27, 9.61, 19.134], [1.289, 3.142, 20.728], [3.041, 4.559, 21.21], [1.289, 1.897, 22.316], [8.295, 7.141, 22.319], [0.7, 5.938, 18.276], [6.541, 4.56, 21.209], [8.315, 3.175, 18.455], [6.567, 4.264, 19.075], [8.198, 8.378, 18.572], [2.999, 4.488, 14.512], [8.919, 3.984, 12.941], [8.222, 9.648, 16.903], [8.3, 8.391, 20.737], [9.289, 6.795, 17.67], [1.29, 5.67, 20.929], [10.042, 9.806, 21.222], [1.292, 8.391, 20.736], [1.184, 2.887, 18.664], [6.616, 7.151, 18.541], [10.045, 8.438, 22.699], [3.04, 8.44, 22.692], [8.29, 1.894, 22.314], [3.038, 3.192, 22.684], [5.079, 5.112, 13.155], [8.925, 5.614, 15.857], [10.039, 3.19, 22.69], [4.79, 0.421, 20.925], [9.976, 9.488, 19.042], [1.737, 2.637, 16.654], [6.649, 9.67, 19.176], [1.561, 7.614, 17.579], [4.999, 8.582, 18.559], [6.113, 6.434, 14.493], [4.792, 5.674, 20.921], [5.582, 9.032, 16.708], [6.538, 3.191, 22.68], [10.034, 4.411, 19.117], [3.038, 9.808, 21.218], [1.274, 3.877, 15.057], [3.045, 5.997, 22.738], [8.378, 2.473, 14.081], [8.292, 0.418, 20.93], [8.873, 3.801, 16.632], [9.893, 1.861, 18.341], [4.42, 3.943, 17.505], [3.04, 0.751, 22.74], [2.678, 0.733, 15.231], [1.288, 0.419, 20.931], [4.788, 3.147, 20.726], [6.54, 9.808, 21.218], [6.84, 2.159, 17.53], [6.542, 5.997, 22.737], [2.894, 1.827, 18.661], [8.296, 3.142, 20.728], [8.293, 5.67, 20.926], [1.422, 9.194, 18.624], [4.997, 2.442, 18.429], [4.789, 1.897, 22.31], [4.793, 7.144, 22.316], [10.041, 5.996, 22.742], [10.042, 4.557, 21.214], [10.194, 4.87, 14.292], [1.292, 7.142, 22.32], [2.159, 4.65, 18.814], [6.543, 8.439, 22.69], [4.049, 6.89, 18.27], [4.791, 8.396, 20.734], [6.538, 0.751, 22.738], [5.485, 5.624, 17.627], [4.701, 6.344, 15.828], [4.772, 0.899, 14.797], [6.294, 9.626, 12.856], [6.936, 5.227, 16.249], [10.213, 2.449, 10.729], [1.033, 2.307, 13.922], [4.695, 0.454, 12.68], [4.834, 6.511, 11.872], [9.034, 0.646, 13.542], [10.211, 0.962, 11.894], [9.856, 0.392, 16.94], [5.635, 7.764, 13.06], [3.137, 6.898, 16.6], [7.08, 3.086, 15.522], [5.239, 2.892, 14.703]]}, "structure_after_r2SCAN": {"cell_angstrom": [10.5, 10.5, 28.0], "elements": "O O O Si O O Si O O Si Si Si O O Si Si O Si O Si O Si Si Si O O Si O Si O O O Si Si O O Si O O Si O O Si O O O O O O O O O O Si O Si Si O O Si O O O O O O O O Si O O O O O O O Hf Hf Hf Hf Hf Hf O Hf O Hf O O O O Hf O Hf O O O Hf O O Hf O O O O O O Hf Hf O O O O Hf Hf O O O O O O O O O O Hf O O O O O Hf Hf Hf Hf O Hf O Hf O O O O O Hf O Mg Mg O Li O O Mg Mg O Mg O Li Mg O", "tags": "100100001000001110111101111100100010100001000010111100110001100001110101211222212111111212221122221122111111212121212111212221212211222212121221111111111111111", "positions_angstrom": [[1.722, 10.159, 13.069], [1.394, 6.51, 7.513], [8.62, 4.161, 5.256], [9.071, 8.35, 11.763], [8.257, 10.079, 8.796], [5.277, 7.773, 5.728], [3.845, 8.242, 6.296], [9.301, 0.424, 6.694], [5.584, 8.851, 9.714], [4.896, 7.31, 9.006], [1.675, 0.043, 8.881], [8.517, 4.153, 8.384], [9.757, 8.275, 7.427], [2.667, 0.768, 7.844], [7.089, 9.509, 9.854], [7.157, 2.004, 10.84], [6.089, 2.503, 11.928], [6.628, 7.547, 6.582], [4.398, 6.32, 10.085], [0.854, 10.281, 11.688], [4.278, 1.918, 10.17], [1.39, 0.664, 14.305], [4.367, 3.67, 6.298], [7.065, 9.226, 15.837], [10.484, 0.258, 15.026], [0.03, 6.838, 9.559], [9.746, 5.794, 10.543], [8.441, 9.275, 12.92], [2.022, 5.938, 6.131], [6.277, 7.185, 8.148], [6.988, 0.335, 10.859], [3.202, 4.806, 6.164], [3.911, 0.792, 6.834], [8.727, 9.536, 7.345], [6.636, 2.56, 9.401], [3.847, 7.892, 7.9], [2.796, 1.181, 16.872], [3.892, 2.138, 5.876], [4.679, 3.568, 7.888], [0.535, 7.675, 8.234], [0.061, 2.708, 6.425], [10.387, 4.513, 11.298], [7.195, 4.681, 5.926], [7.486, 8.92, 6.514], [1.434, 8.998, 8.478], [0.747, 5.16, 5.414], [1.557, 0.128, 17.342], [3.81, 9.864, 6.053], [7.938, 8.367, 10.592], [7.871, 5.24, 13.912], [6.699, 10.352, 14.715], [4.445, 1.134, 16.855], [7.202, 4.192, 7.464], [10.064, 4.243, 6.075], [9.241, 6.708, 11.834], [4.374, 3.818, 13.758], [5.148, 2.332, 8.816], [7.341, 6.294, 5.865], [0.371, 0.977, 8.68], [4.604, 1.813, 11.809], [1.934, 0.07, 10.475], [2.702, 7.331, 5.541], [9.688, 4.899, 7.527], [8.979, 2.593, 8.5], [5.714, 4.137, 5.448], [0.07, 8.885, 11.38], [3.681, 2.904, 12.582], [8.47, 5.097, 9.708], [9.943, 1.676, 7.549], [7.563, 7.744, 15.307], [5.21, 1.019, 7.83], [8.505, 2.696, 11.268], [10.157, 0.683, 22.703], [0.699, 5.139, 16.483], [3.378, 9.553, 19.095], [1.408, 3.076, 20.687], [3.16, 4.494, 21.168], [1.407, 1.831, 22.275], [8.413, 7.076, 22.278], [0.808, 5.893, 18.205], [6.66, 4.495, 21.168], [8.424, 3.121, 18.411], [6.682, 4.21, 19.039], [8.312, 8.326, 18.524], [3.092, 4.476, 14.527], [8.997, 3.956, 12.891], [8.318, 9.616, 16.874], [8.419, 8.325, 20.696], [9.39, 6.74, 17.613], [1.409, 5.604, 20.888], [10.16, 9.74, 21.181], [1.411, 8.326, 20.695], [1.293, 2.846, 18.614], [6.721, 7.112, 18.498], [10.163, 8.372, 22.658], [3.159, 8.374, 22.651], [8.409, 1.829, 22.273], [3.157, 3.126, 22.643], [5.158, 5.102, 13.132], [9.037, 5.558, 15.812], [10.158, 3.125, 22.648], [4.908, 0.356, 20.884], [10.09, 9.422, 19.005], [1.843, 2.571, 16.608], [6.768, 9.623, 19.14], [1.652, 7.57, 17.492], [5.111, 8.542, 18.517], [6.228, 6.419, 14.442], [4.911, 5.608, 20.88], [5.676, 9.028, 16.671], [6.656, 3.125, 22.639], [10.142, 4.366, 19.074], [3.157, 9.742, 21.177], [1.376, 3.807, 15.01], [3.164, 5.931, 22.696], [8.477, 2.448, 14.041], [8.411, 0.352, 20.889], [8.968, 3.746, 16.593], [9.995, 1.813, 18.315], [4.526, 3.912, 17.483], [3.158, 0.686, 22.699], [2.767, 0.617, 15.23], [1.406, 0.354, 20.89], [4.906, 3.082, 20.685], [6.658, 9.743, 21.177], [6.946, 2.112, 17.488], [6.66, 5.932, 22.696], [3.005, 1.792, 18.635], [8.414, 3.076, 20.687], [8.411, 5.605, 20.884], [1.536, 9.116, 18.581], [5.108, 2.414, 18.396], [4.907, 1.832, 22.269], [4.912, 7.078, 22.275], [10.159, 5.93, 22.701], [10.16, 4.491, 21.173], [10.295, 4.784, 14.237], [1.41, 7.077, 22.279], [2.256, 4.605, 18.766], [6.662, 8.374, 22.648], [4.147, 6.864, 18.208], [4.91, 8.33, 20.692], [6.656, 0.685, 22.697], [5.59, 5.593, 17.568], [4.831, 6.319, 15.787], [4.862, 0.884, 14.782], [6.338, 9.619, 12.833], [7.051, 5.192, 16.203], [10.24, 2.376, 10.658], [1.196, 2.226, 13.893], [4.742, 0.46, 12.689], [4.829, 6.521, 11.875], [9.09, 0.606, 13.542], [10.278, 0.928, 11.913], [9.964, 0.332, 16.934], [5.693, 7.764, 13.042], [3.26, 6.914, 16.511], [7.18, 3.044, 15.491], [5.326, 2.881, 14.684]]}, "run_times": ["melt and quench of 2 cells with the learned potential PET-MAD, 64 runs (159 atoms): 2,486 to 4,878 s each on 4 vCPUs (AMD EPYC, Intel Xeon).", "r²SCAN relaxation, 127 runs (159 atoms): 87 to 1,360 s each on 16 vCPUs (AMD EPYC, Intel Xeon).", "HSE06 single point, 4 runs (159 atoms): 569 to 758 s each on 16 vCPUs (Intel Xeon)."]}